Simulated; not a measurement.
{"formula": "Al5As3S3", "space_group": "Pmm2", "property": "relaxed structure and formation energy", "method": {"name": "r²SCAN", "program": "dft", "known_error": "On compounds other than oxides and halides in our tests, it missed measured formation enthalpies by 0.06 eV per atom and volumes by 1.6% on average. Its competing phases and elements may have used any of our builds. Put on one zero, their energies agreed within 0.13 meV per atom in nine of ten, but about one magnetic run in fifty ended in another state."}, "notes": ["A learned potential took the relaxation's first steps, and DFT finished it. No distortion of lower symmetry was looked for, except any that an order of spins or orbitals brings, so the crystal may be unstable against one.", "The hull is built from a list of measured and predicted phases of these elements, in the same method. Most of those were relaxed by a learned potential and then loosely by DFT, which in a few left the potential's cell as it was.", "A label such as Al1 counts that element's sites, in the structure's order.", "The formation energy is relative to fcc Al, black As (not its usual form) and orthorhombic S₈.", "Our list of phases has no other structure of this formula, so none was compared.", "The gap in r²SCAN is typically 20 to 30% too narrow, by our tests."], "structure": {"cell": {"a": 3.878, "b": 11.617, "c": 5.583}, "sites": [["Al", "1a", 0, 0, 0], ["Al", "2g", 0, 0.3462, 0.0311], ["Al", "2h", 0.5, 0.1755, 0.5045], ["As", "1c", 0.5, 0, 0.2621], ["As", "2g", 0, 0.178, 0.7641], ["S", "1b", 0, 0.5, 0.8066], ["S", "2h", 0.5, 0.3367, 0.2687]], "relaxed_in": "r²SCAN", "before_relaxation": {"source": "a calculated one, made by putting other elements into a structure from the Materials Project or the Crystallography Open Database and relaxing it with the learned potential PET-OMat", "space_group": "Pmm2", "cell": {"a": 3.925, "b": 11.748, "c": 5.608}, "sites": [["Al", "1a", 0, 0, 0], ["Al", "2g", 0, 0.3459, 0.0351], ["Al", "2h", 0.5, 0.1751, 0.5046], ["As", "1c", 0.5, 0, 0.2617], ["As", "2g", 0, 0.1785, 0.7646], ["S", "1b", 0, 0.5, 0.8134], ["S", "2h", 0.5, 0.3364, 0.2714]]}}, "values": {"formation_energy_eV_per_atom": -0.882, "energy_above_hull_meV_per_atom": 25, "cohesive_energy_eV_per_atom": 4.1, "band_gap_eV": 1.97, "gap_is_direct": true, "least_direct_gap_eV": 1.97, "density_g_per_cm3": 3.01, "volume_Å3_per_atom": 22.87, "magnetic_order": "none", "dimensions_of_bonding": 3, "is_polar": true, "nearest_neighbours_Å": {"Al–S": 2.18, "Al–As": 2.42}, "neighbours": {"Al1": "4 As (2 at 2.43 and 2 at 2.45 Å) [AlAs₄ tetrahedron, angles 106 to 115°]", "Al2": "3 S (1 at 2.18 and 2 at 2.35 Å) and 1 As at 2.46 Å [AlS₃As tetrahedron]", "Al3": "1 S at 2.29 Å and 3 As (2 at 2.42 and 1 at 2.45 Å) [AlSAs₃ tetrahedron]", "As1 and As2": "4 Al at 2.42 to 2.46 Å", "S1": "2 Al at 2.18 Å (110° apart)", "S2": "3 Al (1 at 2.29 and 2 at 2.35 Å)"}, "shortest_distances_of_other_pairs_Å": {"Al–Al": 3.57}, "lowest_mixture_of_other_formulas": [{"formula": "AlAs", "space_group": "F-43m", "share_of_atoms": 0.545, "formation_energy_eV_per_atom": -0.626, "structure_is_from": "the Materials Project"}, {"formula": "Al2S3", "space_group": "I4_1/amd", "share_of_atoms": 0.455, "formation_energy_eV_per_atom": -1.244, "structure_is_from": "the Materials Project"}], "energy_above_that_mixture_meV_per_atom": 25}, "notes_on_the_results": {"notes": ["Through its 4 As, Al1 shares corners with 12 Al (Al–As–Al 106 to 110°). Through its 1 As and 3 S, Al2 shares corners with 8 Al (Al–S/As–Al 110 to 112°). Through its 3 As and 1 S, Al3 shares corners with 11 Al (Al–S/As–Al 106 to 113°).", "The relaxed crystal is itself among the listed phases, one from Alexandria.", "No moments survive from a start with parallel spins.", "The band gap is direct, at Γ."]}, "run_times": {"relaxation_and_ground_state": ["The learned potential PET-MAD, first guess at the structure, which DFT may not use (11 atoms): 9 s on 4 vCPUs (AMD EPYC).", "r²SCAN single point, 2 runs (11 atoms): 21 s (160 k-points) and 24 s (32 k-points, spin-polarised) on 4 vCPUs (Intel Xeon).", "r²SCAN relaxation (11 atoms, 32 k-points, 4 steps): 21 s on 4 vCPUs (Intel Xeon Platinum 8488C).", "r²SCAN single point with band energies, 2 runs (11 atoms, 32 k-points): 9 s (bands at 10 k-points) and 18 s (bands at 80 k-points) on 4 vCPUs (AMD EPYC).", "Together these used 6.8 vCPU-minutes."]}}